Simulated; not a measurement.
{"formula": "Y2Ni3Cu", "space_group": "P6_3/mmc", "property": "electric field gradients and quadrupole couplings", "method": {"name": "r²SCAN", "program": "our DFT code", "known_error": "In our tests on 74 crystals, 83 quadrupole couplings of various elements lay typically 10% from the measured ones, and within 25% four times in five, though small ones can be far off."}, "notes": ["The gradients are for atoms at rest. Vzz is the tensor's principal value of largest size. A coupling is the size of eQVzz/h, for the isotope's tabulated quadrupole moment Q (Stone, IAEA, INDC(NDS)-0833, 2021).", "The gradient at Ni is less sure than the known error says. In our repeats of gradients over 0.3 × 10²¹ V/m² that passed our other checks, our DFT code's and VASP's sizes differed by over a quarter at 17 of 48 sites of Ni and 12 of 44 of Ir, against 4% of all others."], "caution": "Some of these results are doubtful; see the notes after them.", "values": {"sites": {"Y": {"Vzz_1e21_V_per_m2": 0.28, "asymmetry": 0.0}, "Ni": {"Vzz_1e21_V_per_m2": -2.68, "asymmetry": 0.19, "isotope": "61Ni", "quadrupole_coupling_size_MHz": 10.5, "highest_NQR_line_MHz": 5.27}, "Cu": {"Vzz_1e21_V_per_m2": -4.07, "asymmetry": 0.0, "Vzz_axis": "along c", "isotope": "63Cu", "quadrupole_coupling_size_MHz": 21.6, "highest_NQR_line_MHz": 10.8}}}, "structure": {"cell": {"a": 5.139, "c": 8.124}, "sites": [["Y", "4f", "1/3", "2/3", 0.0606], ["Ni", "6h", 0.8347, 0.6694, 0.25], ["Cu", "2a", 0, 0, 0]], "relaxed_in": "r²SCAN", "starting_structure": "a calculated one from the Alexandria database"}, "ground_state": {"method": "r²SCAN", "program": "our DFT code", "energy_above_hull_meV_per_atom": 25, "magnetic_order": "none"}, "notes_on_the_results": {"notes": ["By Löwdin's projections, Cu's d orbitals hold 9.71 electrons, and dxy + dx²−y² − (dxz + dyz)/2 − dz² is −0.01, with z along the axis of Vzz. These counts move charge from anions to cations, so they compare only between sites with like neighbours, and to about 0.03 electron. A positive imbalance makes Vzz more positive, but uneven p orbitals, which aren't counted, often outweigh it.", "At Y and Ni, a coarser mesh of k-points may change the gradient by up to a quarter, or by 0.04 × 10²¹ V/m² where it is small."]}, "run_times": {"this_property": ["Our DFT code, r²SCAN single point with electric field gradients (12 atoms, 1,176 k-points): 13 s on 16 vCPUs (AMD EPYC).", "Our DFT code, r²SCAN single point with electric field gradients (12 atoms, 600 k-points): 23 s on 4 vCPUs (AMD EPYC).", "Our DFT code, r²SCAN single point (12 atoms, 600 k-points): 33 s on 4 vCPUs (AMD EPYC).", "Together these used 7.2 vCPU-minutes."]}}